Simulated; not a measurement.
{"formula": "NbCr2", "space_group": "Fd-3m", "property": "relaxed structure and ground state", "method": {"name": "RPBE", "program": "dft", "in_general": "The crystal is relaxed with density functional theory in a plane-wave PAW code, using RPBE, a GGA functional, with spin. DFT starts from a learned potential's guess (PET-MAD or PET-OMat) where that lies near the starting structure, and from the starting structure too where the guess goes far. A few collinear magnetic orders are tried wherever a moment survives, and the relaxation keeps the starting symmetry unless such an order lowers it. All this is at 0 K, for perfectly ordered crystals, without zero-point energy, spin–orbit coupling, a Hubbard U or long-range dispersion forces."}, "structure": {"origin_choice": 2, "cell": {"a": 6.988}, "sites": [["Nb", "8a", 0.125, 0.125, 0.125], ["Cr", "16d", 0.5, 0.5, 0.5]], "relaxed_in": "RPBE", "starting_structure": "a measured one from the Crystallography Open Database", "before_relaxation": {"space_group": "Fd-3m", "origin_choice": 2, "cell": {"a": 6.974}, "sites": [["Nb", "8a", 0.125, 0.125, 0.125], ["Cr", "16d", 0.5, 0.5, 0.5]]}}, "values": {"volume_Å3_per_atom": 14.22, "density_g_per_cm3": 7.67, "formation_energy_eV_per_atom": -0.025, "band_gap_eV": 0.0, "magnetic_order": "none"}, "measured": ["Measured at an unlisted temperature: a = 6.974 Å (Izvestiya Akademii Nauk SSSR, Neorganicheskie Materialy 1, 2205, 1965; COD 1524739). The relaxed volume is 0.6% larger."], "notes_on_the_results": {"notes": ["Relaxed NbCr₂: space group Fd-3m, 6 atoms in the primitive cell, 14.22 Å³ per atom, 7.67 g/cm³", "Neighbours: Nb has 12 Cr at 2.90 Å and 4 Nb at 3.03 Å. Cr has 6 Cr at 2.47 Å and 6 Nb at 2.90 Å [icosahedron].", "Formation energy: −0.025 eV per atom, from bcc Nb (space group Im-3m) and antiferromagnetic bcc Cr (space group Im-3m).", "Magnetism: no moments. No lower state came from starting with parallel or opposed spins.", "Band gap (RPBE): none, so it is a metal. The density of states at the Fermi level, averaged over about 0.1 eV, is 1.20 per eV per atom."]}, "run_times": {"this_calculation": ["RPBE single point, 19 runs: from 2 s (6 atoms, 7×7×7 k-mesh, light settings) to 65 s (12 atoms, 256 k-points, spin-polarised, light settings) on 4 vCPUs, summing to 6.9 min.", "RPBE relaxation (6 atoms, 8×8×8 k-mesh, 5 steps): 13 s on 4 vCPUs (Intel Xeon).", "RPBE single point with band energies (6 atoms, 8×8×8 k-mesh, bands at 96 k-points): 7 s on 4 vCPUs (Intel Xeon).", "Together these used 29 vCPU-minutes."]}}